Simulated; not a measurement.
{"title": "A matched pair for the selective deposition of Ru: RuCpEt(CO)₂, with AcOH as the inhibitor, on Ru(0001) and on SiOCH", "precursor": "RuCpEt(CO)₂ [dicarbonyl(cyclopentadienyl)(ethyl)ruthenium]", "inhibitor": "AcOH [acetic acid]", "co-reactant": "H₂ [hydrogen]", "series": ["Selective deposition: each precursor, after AcOH [acetic acid], on two surfaces. The first is bare Ru(0001), and the second is methylated amorphous SiO₂ (a model of SiOCH), with 2.8 Si–CH₃ and 1.4 OH per nm²", "Selective deposition: RuCpEt(CO)₂ [dicarbonyl(cyclopentadienyl)(ethyl)ruthenium], after each inhibitor, on two surfaces. The first is bare Ru(0001), and the second is methylated amorphous SiO₂ (a model of SiOCH), with 2.8 Si–CH₃ and 1.4 OH per nm²"], "method": "Plane-wave PAW DFT, on periodic slabs. Learned potentials quenched any glass and proposed the poses and paths, and r²SCAN+rVV10 refined the lowest, so it gives the structures, bond lengths and charges. The other functionals' energies are single points on those structures, with hybrids only where the slab has a gap. A lower pose or path may exist, and only a few sorts of first reaction were searched. On a layer those were up to three sorts at what is left of the surface, and one attack on the inhibitor.", "known_errors": "Such calculations failed our test of whether they predict a measured selectivity. A kinetic rule, which we fixed beforehand, turned their energies into a call of growth on one surface, on the other, or with no selectivity. It was right for 22 of 50 published cases (44%), where always saying “no selectivity” is right for 25. Of the 25 selective cases it got 6 and had 3 backwards, and it called 9 of the other 25 selective. Where all the functionals agreed it was right for 19 of 38. On 24 further cases it got 11, as does that same guess. This tests the slabs, the energies and that rule together, and says nothing of any one energy's accuracy. The simpler comparisons of rates that are given here weren't tested themselves, and neither they nor the methods' agreement should be read as a forecast of whether or where a film grows. Each surface is one small, ideal patch, which is taken to stay as it is. A rate is that of the most reactive site that was found, however scarce, so a face with few such sites can seem as reactive as one with many. Steps, grain boundaries, dirt, later reactions, the precursor's decomposition in the gas and the growth of nuclei are left out, so a ratio of first steps' rates isn't a film's selectivity. This method's transition states missed our check against measurements: r²SCAN+rVV10 put 18 of 19, mostly of small molecules on silicon and metals, lower against the gas than experiments do, and was off by 0.38 eV on average (76% of their mean size, or 3.7 decades in a rate at 250 °C), and rev-vdW-DF2 by 0.30 eV (59%). A second check judged r²SCAN+rVV10's mean errors by pass marks that we fixed beforehand. Its measurements are mostly of small molecules, and its desorptions mostly of weakly bound ones, near 200 K. The 55 free-energy barriers to desorption from metals were 22% off, mostly too high, which passes, but is no better than guessing one value for all (rev-vdW-DF2 was 30% off, mostly too low, and misses). Without Au and Ag r²SCAN+rVV10's error is 32%, which would miss. The 31 on bare oxides and graphite were 18% off, which passes (rev-vdW-DF2 was 29% off, and misses). The 20 prefactors of desorption were 1.5 decades off, mostly too high, which only just passes, but is no better than guessing one value for all. The 16 free-energy barriers to a first reaction on metals were 26% off, mostly too low, which misses (rev-vdW-DF2 was 26% off, mostly too low, and misses). The 14 free-energy barriers to a layer's decomposition on metals were 51% off, mostly too high, which misses, and is no better than guessing one value for all (rev-vdW-DF2 was 50% off, and misses). The worst was four times too high, in a perfect layer that left its fragments no free site, and 3 more layers gave no value. The 10 chances that a precursor reacts at a collision were 4.2 decades off, too high in 8, which misses, and is no better than guessing one value for all (rev-vdW-DF2 was 4.0 decades off, too high in 8, and misses). About half of those references are our estimates from the dose that saturates a face, whereas the calculation is for its best site. The 12 chances that H₂ or CH₄ reacts at a collision with a metal were 1.6 decades off, too high in 12, which passes (rev-vdW-DF2 was 1.0 decades off, too high in 10, and passes). The 43 full layers' densities were 27% off, which misses. On metals the outcome was right for 42 of 43 molecules that react on heating, and 18 of 27 that leave whole, which misses. Another 5 of its slowest cases hadn't ended. No rate was checked for a precursor of Mo, Ru or Hf, on a native oxide, or for any precursor on a layer. The SiOCH slab may not be in its lowest form. ", "definitions": "Energies are electronic ones, in eV, with no zero-point term. A binding energy, a top and a reaction energy count from the surface and the molecule apart, and are negative where they lie lower. A reaction's top is its highest saddle, or what stands in for one, and its products may lie higher still. Its barrier is that top above the whole molecule's bound state, as it's given. No barrier was searched between that state and the gas or a path's start, so the desorption barrier is taken as the binding's size. A reaction's values are those of the site where its path was followed, and its product may lie lower at another. A table of the fastest reaction's rates takes each method's own fastest at each temperature. But on a layer each reaction's way in from the gas was followed too, and gives the top where it's the harder step. A layer's loss counts from the intact layer, with any co-reactant apart. It's that of one of the better-held molecules, so a weaker one may go sooner, and the last ones later. A method that has no value for it is given r²SCAN+rVV10's in the fates. Those and the uptakes are a freshly dosed layer's, before any co-reactant. A star marks what is bound to the surface, and ·H a molecule or ligand that has taken up a hydrogen.", "rates": {"about": "Rates are by transition-state theory, from each named method's energies on r²SCAN+rVV10's structures, with a value for each temperature. The spread is the range of the methods' logarithms. rev-vdW-DF2 and optB88-vdW are close kin, so their agreement shows little. Gases are ideal, with their translation, rigid rotation, symmetry number and spin. Calculated vibrations are r²SCAN+rVV10's harmonic ones, of the whole molecule and of the surface's light atoms that it engages. A small imaginary one counts as real, and any under 50 cm⁻¹ is raised to that. Estimated vibrations come from a rule of ours, which turns a gas's rigid motions into soft vibrations and is fitted to calculated ones, so their prefactors are only typical ones. On 919 calculated states, most of them outside that fit, it misses the free energy's thermal part by 12% on average (about 13-fold in a rate at 280 °C), and by far more with bulky ligands, so it's shifted to match a like calculated state where there is one. For a bulky precursor that is bonded or reacting on an insulator's layer, that shift instead comes from fits of ours to how tightly its structure is held, made on about 4,000 calculated states. With each face left out in turn, they miss those states' thermal part by 5% on average (about threefold in a rate at 250 °C). They're less sure in the most crowded states, and at a top that is no saddle. On a conductor's layer the same fits are used, and are less sure, since they were made on insulators. They're corrected there by half of their mean miss on the clean face, for that precursor or else for others. Every site is taken to cover 0.2 nm², to match the calculated one, to ignore its neighbours and to trap each molecule that strikes it while it's empty. Desorption follows from that by detailed balance. “At once” marks a constant over kT/h, about 10¹³ s⁻¹, where this theory fails and no spread is given. A reaction's rate is how fast an unreacted site is converted for good, if that were its only reaction. A product can fall back until its by-product leaves, or until a further step uses it up, which is assumed to take a second. Only the time that a site spends unreacted is counted, so a rate can exceed that step's. A layer's group that leaves as a molecule counts as lost only once it's in the gas. An H atom that splits off an arriving molecule on a metal is assumed not to return. The rate includes the wait for a molecule, so it can't exceed the collisions, and methods that all reach that limit may still differ on the barrier. Tunnelling, other conformers and a weakly bound molecule's free gliding are left out, so the spread isn't the whole error. These are single steps on an ideal face, and not rates of growth.", "celsius": [150, 250, 350], "pressures_Pa": {"precursor": 10, "inhibitor": 100, "co-reactant": 100}}, "surfaces": {"Ru(0001)": {"is": "bare Ru(0001)", "work_function_eV": {"r²SCAN+rVV10": 5.15}}, "SiOCH": {"is": "methylated amorphous SiO₂ (a model of SiOCH), with 2.8 Si–CH₃ and 1.4 OH per nm²", "note": "This is one patch of 1.5 nm² of one glass, whose sites differ from each other and from other patches'. It has strained small rings, and hollows about 5 Å deep. Its methyls are all on top, where a real low-k film also has them inside, and often pores.", "slab's_band_edges_from_the_vacuum_eV": {"r²SCAN+rVV10": {"highest_filled": -7.73, "lowest_empty": -1.43}, "HSE06-D3(BJ)": {"highest_filled": -8.57, "lowest_empty": -1.24}}}}, "precursor_on_the_clean_surfaces": {"Ru(0001)": {"cell": "1.01 nm², 64 atoms before the gas, 3×3 k-points and 540 eV", "whole_molecule": {"held_by": "5 bonds between its C and the face's Ru, 2 bonds between its O and the face's Ru and 3 bonds between its Ru and the face's Ru", "shortest_distances_Å": {"its C to the face's Ru": 2.04, "its O to the face's Ru": 2.13, "its Ru to the face's Ru": 2.79}, "its_most_stretched_bond": "C–O, by 9%", "bader_charge_of_the_bound_molecule_e": -0.93, "binding_energy_eV": {"r²SCAN+rVV10": -3.23, "rev-vdW-DF2": -2.72, "optB88-vdW": -2.55, "spread": "0.68 eV (21%)"}, "vibrations": "calculated", "desorption": {"log10_prefactor_per_second_at_250_C": 19.8, "log10_rate_constant_per_second": {"r²SCAN+rVV10": [-18.4, -11.1, -6.1], "rev-vdW-DF2": [-12.3, -6.1, -2.0], "optB88-vdW": [-10.3, -4.5, -0.6], "spread": [8.1, 6.6, 5.5]}}}, "fastest_reaction_by_r²SCAN+rVV10_at_250_C": {"equation": "RuCpEt(CO)₂ → C₉H₉O₂Ru* + H*, by C–H scission", "doubts": ["Some of these results are doubtful; see the notes after them."], "sort": "scission of one of its C–H bonds", "lengths_at_its_top_Å": {"C–H, parting": 1.43}, "bader_charge_of_the_gas's_atoms_at_its_end_e": -1.42, "barrier_eV": {"r²SCAN+rVV10": 0.19, "rev-vdW-DF2": 0.19, "optB88-vdW": 0.32, "spread": "0.13 eV (68%)"}, "top_eV": {"r²SCAN+rVV10": -3.04, "rev-vdW-DF2": -2.52, "optB88-vdW": -2.23, "spread": "0.81 eV (27%)"}, "reaction_energy_eV": {"r²SCAN+rVV10": -3.64, "rev-vdW-DF2": -3.07, "optB88-vdW": -2.77, "spread": "0.87 eV (24%)"}, "vibrations": "calculated and estimated", "log10_prefactor_per_second_at_250_C": 12.9, "notes_on_the_results": {"doubts": ["Another proposed path, which might be lower, came to nothing in DFT."]}}, "log10_rate_of_the_fastest_reaction_per_site_per_second": {"r²SCAN+rVV10": [4.2, 4.2, 4.1], "rev-vdW-DF2": [4.2, 4.2, 4.1], "optB88-vdW": [4.2, 4.2, 4.1], "spread": [0.0, 0.0, 0.0]}, "other_reactions": [{"equation": "RuCpEt(CO)₂ → Ru(C₅H₅)Et(CO)* + CO*", "doubts": ["Some of these results are doubtful; see the notes after them."], "r²SCAN+rVV10": {"reaction_energy_eV": -3.89}, "notes_on_the_results": {"doubts": ["Its reaction energy is that of a lower form of the product, to which no way was calculated."]}}]}, "SiOCH": {"cell": "1.45 nm², 109 atoms before the gas, 1×1 k-points and 540 eV", "doubts": ["Some of these results are doubtful; see the notes after them."], "whole_molecule": {"held_by": "1 hydrogen bond between its O and the face's H", "shortest_distances_Å": {"its O to the face's H": 1.98}, "bader_charge_of_the_bound_molecule_e": 0.0, "binding_energy_eV": {"r²SCAN+rVV10": -0.77, "rev-vdW-DF2": -0.7, "optB88-vdW": -0.99, "HSE06-D3(BJ)": -0.85, "ωB97M-V": -0.78, "spread": "0.29 eV (38%)"}, "vibrations": "calculated", "desorption": {"log10_prefactor_per_second_at_250_C": 18.4, "log10_rate_constant_per_second": {"r²SCAN+rVV10": [10.6, 12.1, 13.1], "rev-vdW-DF2": [11.4, "at once"], "optB88-vdW": [8.0, 10.0, 11.3], "HSE06-D3(BJ)": [9.6, 11.3, 12.4], "ωB97M-V": [10.4, 12.0, 13.0]}}}, "fastest_reaction_by_r²SCAN+rVV10_at_250_C": {"equation": "O–H* + RuCpEt(CO)₂ → O–RuEt(CO)₂* + CpH", "sort": "exchange of its C₅H₅ with the face's O–H", "lengths_at_its_top_Å": {"O–H, parting": 1.29, "H–C, forming": 1.33, "Ru–O, forming": 2.11}, "barrier_eV": {"r²SCAN+rVV10": 1.29, "rev-vdW-DF2": 1.29, "optB88-vdW": 1.25, "HSE06-D3(BJ)": 1.37, "ωB97M-V": 1.6, "spread": "0.35 eV (27%)"}, "top_eV": {"r²SCAN+rVV10": 0.52, "rev-vdW-DF2": 0.6, "optB88-vdW": 0.27, "HSE06-D3(BJ)": 0.53, "ωB97M-V": 0.83, "spread": "0.56 eV (108%)"}, "reaction_energy_with_the_by_product_in_the_gas_eV": {"r²SCAN+rVV10": 1.24, "rev-vdW-DF2": 1.18, "optB88-vdW": 0.94, "HSE06-D3(BJ)": 1.18, "ωB97M-V": 1.43, "spread": "0.49 eV (40%)"}, "desorption_barrier_of_the_by_product_eV": {"r²SCAN+rVV10": 1.05, "rev-vdW-DF2": 0.92, "optB88-vdW": 1.09, "HSE06-D3(BJ)": 1.02, "ωB97M-V": 1.12, "spread": "0.20 eV (19%)"}, "vibrations": "calculated"}, "log10_rate_of_the_fastest_reaction_per_site_per_second": {"r²SCAN+rVV10": [-10.8, -8.1, -6.3], "rev-vdW-DF2": [-10.1, -7.6, -6.3], "optB88-vdW": [-7.3, -5.3, -4.0], "HSE06-D3(BJ)": [-10.1, -7.6, -6.0], "ωB97M-V": [-10.1, -8.5, -7.3], "spread": [3.5, 3.2, 3.3]}, "other_reactions": [{"equation": "O–H* + RuCpEt(CO)₂ → O–Ru(C₅H₅)(CO)₂* + C₂H₆", "doubts": ["Some of these results are doubtful; see the notes after them."], "r²SCAN+rVV10": {"reaction_energy_with_the_by_product_in_the_gas_eV": -0.51}, "notes_on_the_results": {"doubts": ["Another proposed path, which might be lower, came to nothing in DFT."]}}, {"equation": "RuCpEt(CO)₂ → Ru(C₅H₅)Et(CO)* + CO", "r²SCAN+rVV10": {"reaction_energy_with_the_by_product_in_the_gas_eV": 1.57}}], "notes_on_the_results": {"doubts": ["D3's coefficients for Ru switch near these structures, by a step of about 0.09 eV for each such atom, so HSE06-D3(BJ)'s values are less sure."]}}}, "inhibitor_on_the_clean_surfaces": {"Ru(0001)": {"cell": "1.01 nm², 64 atoms before the gas, 3×3 k-points and 540 eV", "whole_molecule": {"held_by": "1 bond between its O and the face's Ru", "shortest_distances_Å": {"its O to the face's Ru": 2.15}, "its_most_stretched_bond": "O–H, by 4%", "bader_charge_of_the_bound_molecule_e": -0.04, "binding_energy_eV": {"r²SCAN+rVV10": -1.11, "rev-vdW-DF2": -0.92, "optB88-vdW": -0.95, "spread": "0.19 eV (17%)"}, "vibrations": "calculated", "desorption": {"log10_prefactor_per_second_at_250_C": 16.7, "log10_rate_constant_per_second": {"r²SCAN+rVV10": [4.2, 6.6, 8.2], "rev-vdW-DF2": [6.4, 8.4, 9.7], "optB88-vdW": [6.1, 8.1, 9.5], "spread": [2.2, 1.8, 1.5]}}}, "fastest_reaction_by_r²SCAN+rVV10_at_250_C": {"equation": "AcOH → OAc* + H*, by O–H scission", "doubts": ["Some of these results are doubtful; see the notes after them."], "sort": "scission of its O–H bond", "lengths_at_its_top_Å": {"O–H, parting": 1.25}, "bader_charge_of_the_gas's_atoms_at_its_end_e": -0.89, "barrier_eV": {"r²SCAN+rVV10": 0.39, "rev-vdW-DF2": 0.41, "optB88-vdW": 0.44, "spread": "0.05 eV (13%)"}, "vibrations": "calculated and estimated", "notes_on_the_results": {"doubts": ["Its reaction energy is that of a lower form of the product, to which no way was calculated."]}}, "log10_rate_of_the_fastest_reaction_per_site_per_second": {"r²SCAN+rVV10": [5.5, 5.5, 5.4], "rev-vdW-DF2": [5.5, 5.5, 5.4], "optB88-vdW": [5.5, 5.5, 5.4], "spread": [0.0, 0.0, 0.0]}, "other_reactions": [{"equation": "AcOH → C₂H₃O₂* + H*, by C–H scission", "doubts": ["Some of these results are doubtful; see the notes after them."], "notes_on_the_results": {"doubts": ["Its reaction energy is that of a lower form of the product, to which no way was calculated."]}}]}, "SiOCH": {"cell": "1.45 nm², 109 atoms before the gas, 1×1 k-points and 540 eV", "doubts": ["Some of these results are doubtful; see the notes after them."], "whole_molecule": {"held_by": "1 hydrogen bond between its O and the face's H and 1 hydrogen bond between its H and the face's O", "shortest_distances_Å": {"its O to the face's H": 1.76, "its H to the face's O": 1.98}, "bader_charge_of_the_bound_molecule_e": 0.01, "binding_energy_eV": {"r²SCAN+rVV10": -0.85, "rev-vdW-DF2": -0.79, "optB88-vdW": -0.95, "HSE06-D3(BJ)": -0.86, "ωB97M-V": -0.85, "spread": "0.16 eV (19%)"}, "vibrations": "calculated", "desorption": {"log10_prefactor_per_second_at_250_C": 17.1, "log10_rate_constant_per_second": {"r²SCAN+rVV10": [8.2, 9.9, 11.1], "rev-vdW-DF2": [8.9, 10.5, 11.5], "optB88-vdW": [7.0, 8.9, 10.2], "HSE06-D3(BJ)": [8.1, 9.9, 11.0], "ωB97M-V": [8.2, 9.9, 11.1], "spread": [1.9, 1.6, 1.3]}}}, "fastest_reaction_by_r²SCAN+rVV10_at_250_C": {"equation": "OH* + AcOH → OAc* + H₂O", "sort": "condensation of its O–H with the face's O–H group", "lengths_at_its_top_Å": {"O–H, parting": 1.18, "Si–O, parting": 1.8, "H–O, forming": 1.21, "Si–O, forming": 1.83}, "barrier_eV": {"r²SCAN+rVV10": 0.83, "rev-vdW-DF2": 0.84, "optB88-vdW": 0.92, "HSE06-D3(BJ)": 0.91, "ωB97M-V": 0.94, "spread": "0.11 eV (13%)"}, "reaction_energy_with_the_by_product_in_the_gas_eV": {"r²SCAN+rVV10": 0.08, "rev-vdW-DF2": 0.09, "optB88-vdW": 0.02, "HSE06-D3(BJ)": 0.06, "ωB97M-V": 0.04, "spread": "0.07 eV"}, "desorption_barrier_of_the_by_product_eV": {"r²SCAN+rVV10": 0.4, "rev-vdW-DF2": 0.36, "optB88-vdW": 0.4, "HSE06-D3(BJ)": 0.39, "ωB97M-V": 0.37, "spread": "0.04 eV (10%)"}, "vibrations": "calculated"}, "log10_rate_of_the_fastest_reaction_per_site_per_second": {"r²SCAN+rVV10": [0.1, 0.1, 0.0], "rev-vdW-DF2": [-0.7, -0.6, -0.5], "optB88-vdW": [0.3, 0.2, 0.2], "HSE06-D3(BJ)": [-0.7, -0.6, -0.5], "ωB97M-V": [-1.2, -1.0, -0.9], "spread": [1.5, 1.2, 1.1]}, "other_reactions": [{"equation": "AcOH → OAc* + H*, by O–H scission, opening one of the face's Si–O bonds", "notes_on_the_results": {"doubts": ["At 250 °C its product mostly falls back."]}}], "notes_on_the_results": {"doubts": ["The search for poses also met a reacted state (AcOH → C₂H₄O₂(CH₃)*, with what it took from the face in brackets) at about -1.0 eV in r²SCAN+rVV10, below the bound molecule and every product on the surface that is given. No path to it is given, so the molecule may be held more firmly than these values and rates suggest."]}}}, "inhibitor_layers": {"Ru(0001)": {"form": "a layer of C₂H₃O₂ from AcOH, held by O–Ru bonds (AcOH → C₂H₃O₂* + ½ H₂)", "molecules_in_the_cell": 12, "molecules_per_nm2": 7.6, "height_Å": 4.6, "bonds_to_the_face": {"O–Ru": {"for_each_molecule": 2.0, "mean_Å": 2.08}}, "share_of_the_face_hidden_from_above": 0.99, "widest_opening_from_above_Å": 0.4, "widest_opening_with_one_missing_Å": 2.1, "energy_of_adding_the_first_eV": {"r²SCAN+rVV10": -1.55, "rev-vdW-DF2": -1.35, "optB88-vdW": -1.44, "spread": "0.20 eV (13%)"}, "loss_by_heat": {"equation": "C₂H₃O₂* → C₂H₃O* + O*", "doubts": ["An acid's layer on a metal may also decompose by C–H scission, which wasn't searched, and so may go far sooner than this.", "Some of these results are doubtful; see the notes after them."], "top_eV": {"r²SCAN+rVV10": 2.78, "rev-vdW-DF2": 2.71, "optB88-vdW": 2.79, "spread": "0.08 eV (3%)"}, "reaction_energy_eV": {"r²SCAN+rVV10": 2.07, "rev-vdW-DF2": 2.01, "optB88-vdW": 2.04, "spread": "0.06 eV (3%)"}, "vibrations": "calculated and estimated", "log10_rate_of_crossing_its_top_per_molecule_per_second": {"r²SCAN+rVV10": [-19.1, -12.9, -8.7], "rev-vdW-DF2": [-18.3, -12.3, -8.2], "optB88-vdW": [-19.3, -13.0, -8.8], "spread": [1.0, 0.7, 0.6]}, "notes_on_the_results": {"doubts": ["By r²SCAN+rVV10 at 250 °C its product mostly falls back, so its rate of crossing is an upper limit on its decomposing by this path.", "In C₂H₃O₂* → C₂H₃O* + O* nothing was followed to the gas. Its products lie where the path ended, which may be far above their lowest places. So the molecule may decompose nearly as fast as it crosses that top."]}}, "loss_by_H₂": {"equation": "C₂H₃O₂* + H₂ → AcOH + H*", "doubts": ["Some of these results are doubtful; see the notes after them."], "reaction_energy_with_the_by_product_in_the_gas_eV": {"r²SCAN+rVV10": 1.78, "rev-vdW-DF2": 1.55, "optB88-vdW": 1.76, "spread": "0.23 eV (13%)"}, "vibrations": "calculated", "notes_on_the_results": {"doubts": ["This is of H₂'s binding. The face has rearranged under the bound molecule, in that 1 of its Ru–O bonds parted. The binding includes that, and no barrier to it was searched for."]}}}, "SiOCH": {"form": "a layer of C₂H₃O₂ from AcOH, held by O–Si bonds, in place of some of the face's OH (AcOH + OH* → C₂H₃O₂* + H₂O)", "doubts": ["Some of these results are doubtful; see the notes after them."], "molecules_in_the_cell": 1, "molecules_per_nm2": 0.7, "height_Å": 2.2, "bonds_to_the_face": {"O–Si": {"for_each_molecule": 1.0, "mean_Å": 1.66}}, "share_of_the_face_hidden_from_above": 0.12, "widest_opening_from_above_Å": 12.2, "face's_protons_left_in_the_cell": {"O–H": 1}, "energy_of_adding_the_first_eV": {"r²SCAN+rVV10": 0.01, "rev-vdW-DF2": 0.06, "optB88-vdW": -0.03, "HSE06-D3(BJ)": 0.01, "ωB97M-V": -0.04, "spread": "0.10 eV"}, "loss_by_H₂": {"equation": "C₂H₃O₂* + H₂ → AcOH + H*", "reaction_energy_with_the_by_product_in_the_gas_eV": {"r²SCAN+rVV10": 1.08, "rev-vdW-DF2": 0.92, "optB88-vdW": 1.07, "HSE06-D3(BJ)": 0.93, "ωB97M-V": 1.06, "spread": "0.16 eV (15%)"}, "vibrations": "calculated"}, "notes_on_the_results": {"doubts": ["The layer that we call full hides 12% of the face, not counting the face's own groups, and has an opening 12.2 Å wide. Molecules in another form might fill that."]}}}, "precursor_on_a_full_layer": {"Ru(0001)": {"cell": "1.57 nm², with 184 atoms in the slab and its layer, 2×2 k-points and a cutoff of 540 eV", "whole_molecule": {"held_by": "no bond or hydrogen bond, going by distances", "shortest_distances_Å": {"its O to an inhibitor's H": 2.72}, "height_of_its_Ru_above_the_undisturbed_layer's_highest_heavy_atom_Å": 3.8, "bader_charge_of_the_bound_molecule_e": 0.0, "binding_energy_eV": {"r²SCAN+rVV10": -0.49, "rev-vdW-DF2": -0.39, "optB88-vdW": -0.6, "spread": "0.21 eV (43%)"}, "vibrations": "estimated", "desorption": {"log10_rate_constant_per_second": {"r²SCAN+rVV10": ["at once", "at once", "at once"], "rev-vdW-DF2": ["at once", "at once", "at once"], "optB88-vdW": [12.1, "at once", "at once"]}}}, "fastest_reaction_by_r²SCAN+rVV10_at_250_C": {"equation": "[C₂H₃O₂]* + RuCpEt(CO)₂ → [C₂H₃O₂]Ru(C₅H₅)Et(CO)* + CO, where the inhibitor's group is in square brackets", "doubts": ["Its way in between the inhibitors wasn't followed all the way from the gas, and may have a higher point.", "Some of these results are doubtful; see the notes after them."], "sort": "an attack at a lone pair of the inhibitor's O", "lengths_at_its_top_Å": {"Ru–O, forming": 2.64}, "barrier_eV": {"rev-vdW-DF2": 3.12, "optB88-vdW": 3.03}, "reaction_energy_with_the_by_product_in_the_gas_eV": {"r²SCAN+rVV10": 2.19, "rev-vdW-DF2": 2.26, "optB88-vdW": 2.01, "spread": "0.25 eV (11%)"}, "desorption_barrier_of_the_by_product_eV": {"r²SCAN+rVV10": 0.13, "rev-vdW-DF2": 0.11, "optB88-vdW": 0.18, "spread": "0.07 eV (54%)"}, "vibrations": "estimated", "log10_prefactor_per_second_at_250_C": 12.2, "notes_on_the_results": {"doubts": ["Its saddle wasn't followed down to the reactants and the products."]}}, "log10_rate_of_the_fastest_reaction_per_site_per_second": {"rev-vdW-DF2": [-34.4, -28.2, -23.9], "optB88-vdW": [-30.9, -25.4, -21.6]}}, "SiOCH": {"cell": "1.45 nm², with 114 atoms in the slab and its layer, 1×1 k-points and a cutoff of 540 eV", "doubts": ["Some of these results are doubtful; see the notes after them."], "whole_molecule": {"held_by": "no bond or hydrogen bond, going by distances", "shortest_distances_Å": {"its H to the face's O": 2.35}, "height_of_its_Ru_above_the_undisturbed_layer's_highest_heavy_atom_Å": 1.6, "bader_charge_of_the_bound_molecule_e": 0.0, "binding_energy_eV": {"r²SCAN+rVV10": -0.59, "rev-vdW-DF2": -0.53, "optB88-vdW": -0.75, "HSE06-D3(BJ)": -0.67, "ωB97M-V": -0.63, "spread": "0.22 eV (37%)"}, "vibrations": "estimated", "desorption": {"log10_rate_constant_per_second": {"r²SCAN+rVV10": [12.2, "at once", "at once"], "rev-vdW-DF2": [12.9, "at once", "at once"], "optB88-vdW": [10.3, 11.8], "HSE06-D3(BJ)": [11.3, 12.6, "at once"], "ωB97M-V": [11.7, 12.9, "at once"]}}}, "fastest_reaction_by_r²SCAN+rVV10_at_250_C": {"equation": "O–H* + RuCpEt(CO)₂ → O–RuEt(CO)₂* + CpH", "sort": "exchange of its C₅H₅ with the face's O–H", "lengths_at_its_top_Å": {"O–H, parting": 1.34, "H–C, forming": 1.3, "Ru–O, forming": 2.1}, "barrier_eV": {"r²SCAN+rVV10": 1.78, "rev-vdW-DF2": 1.76, "optB88-vdW": 1.63, "HSE06-D3(BJ)": 1.88, "ωB97M-V": 2.12, "spread": "0.49 eV (28%)"}, "reaction_energy_with_the_by_product_in_the_gas_eV": {"r²SCAN+rVV10": 1.95, "rev-vdW-DF2": 1.9, "optB88-vdW": 1.68, "HSE06-D3(BJ)": 1.93, "ωB97M-V": 2.17, "spread": "0.49 eV (25%)"}, "desorption_barrier_of_the_by_product_eV": {"r²SCAN+rVV10": 1.04, "rev-vdW-DF2": 0.92, "optB88-vdW": 1.11, "HSE06-D3(BJ)": 1.04, "ωB97M-V": 1.14, "spread": "0.22 eV (21%)"}, "vibrations": "estimated", "log10_prefactor_per_second_at_250_C": 12.9}, "log10_rate_of_the_fastest_reaction_per_site_per_second": {"r²SCAN+rVV10": [-19.1, -14.7, -11.8], "rev-vdW-DF2": [-18.4, -14.2, -11.4], "optB88-vdW": [-15.8, -12.1, -9.6], "HSE06-D3(BJ)": [-18.8], "ωB97M-V": [-18.8, -15.6, -13.3]}, "other_reactions": [{"equation": "O–H* + RuCpEt(CO)₂ → O–Ru(C₅H₅)(CO)₂* + C₂H₆", "r²SCAN+rVV10": {"reaction_energy_with_the_by_product_in_the_gas_eV": 0.15}}, {"equation": "[C₂H₃O₂]* + RuCpEt(CO)₂ → [C₂H₃O₂]Ru(C₅H₅)Et(CO)* + CO, where the inhibitor's group is in square brackets", "doubts": ["Some of these results are doubtful; see the notes after them."], "r²SCAN+rVV10": {"reaction_energy_with_the_by_product_in_the_gas_eV": 1.66}, "notes_on_the_results": {"doubts": ["Its saddle wasn't followed down to the reactants and the products."]}}], "notes_on_the_results": {"doubts": ["D3's coefficients for Ru switch near these structures, by a step of about 0.09 eV for each such atom, so HSE06-D3(BJ)'s values are less sure."]}}}, "precursor_on_a_layer_with_one_molecule_missing": {"Ru(0001)": {"cell": "1.57 nm², with 177 atoms in the slab and its layer, 2×2 k-points and a cutoff of 540 eV", "whole_molecule": {"held_by": "no bond or hydrogen bond, going by distances", "shortest_distances_Å": {"its H to an inhibitor's H": 2.31}, "height_of_its_Ru_above_the_undisturbed_layer's_highest_heavy_atom_Å": 3.7, "bader_charge_of_the_bound_molecule_e": 0.0, "binding_energy_eV": {"r²SCAN+rVV10": -0.51, "rev-vdW-DF2": -0.43, "optB88-vdW": -0.64, "spread": "0.21 eV (41%)"}, "vibrations": "estimated", "desorption": {"log10_rate_constant_per_second": {"r²SCAN+rVV10": ["at once", "at once", "at once"], "rev-vdW-DF2": ["at once", "at once", "at once"], "optB88-vdW": [11.7, 12.9, "at once"]}}}, "fastest_reaction_by_r²SCAN+rVV10_at_250_C": {"equation": "RuCpEt(CO)₂ → C₉H₉O₂Ru* + H*, by C–H scission", "doubts": ["Some of these results are doubtful; see the notes after them."], "sort": "scission of one of its C–H bonds", "lengths_at_its_top_Å": {"C–H, parting": 1.96}, "barrier_eV": {"r²SCAN+rVV10": 1.19, "rev-vdW-DF2": 1.37, "optB88-vdW": 1.33, "spread": "0.18 eV (15%)"}, "top_eV": {"r²SCAN+rVV10": 0.68, "rev-vdW-DF2": 0.94, "optB88-vdW": 0.69, "spread": "0.26 eV (38%)"}, "reaction_energy_eV": {"r²SCAN+rVV10": 0.48, "rev-vdW-DF2": 0.77, "optB88-vdW": 0.47, "spread": "0.30 eV (63%)"}, "vibrations": "estimated", "log10_prefactor_per_second_at_250_C": 11.5, "notes_on_the_results": {"doubts": ["By r²SCAN+rVV10 at 250 °C its H could return within a second, so its rate holds only if that H is carried off.", "Its product has a RuC₉H₉O₂ with no bond to the face or the layer. Whether that would stay wasn't calculated.", "Other bonds changed too, or an inhibitor was pushed up, and the energies include that."]}}, "log10_rate_of_the_fastest_reaction_per_site_per_second": {"r²SCAN+rVV10": [-9.4, -8.1, -7.2], "rev-vdW-DF2": [-12.6, -10.7, -9.3], "optB88-vdW": [-9.6, -8.3, -7.3], "spread": [3.2, 2.6, 2.1]}}, "SiOCH": "The cell holds one molecule, so this is the clean surface."}, "comparison": {"about": "These are calculated steps on ideal slabs, and no forecast of whether or where a film grows, even where the methods agree. A rule that we built on such steps called 22 of 50 published cases of selective deposition rightly (44%), where always saying “no selectivity” gets 25. What follows comes from the same states as the rates above. The precursor's uptake is how often an empty site gains it for at least a second. Where the bound molecule stays that long, every collision is assumed to count, less any that a calculated saddle before that state turns back. Otherwise it's the collisions times the chance of its likeliest reaction that leaves its central atom there. It has a range where a product can fall back or carry that atom off, or where the whole molecule, if it ignored its neighbours, would fill most sites but leaves within a second, as the further step that uses that state up takes a second or no time. Where r²SCAN+rVV10 has a by-product leave within that second, its calculated exit is the further step, and gives no range. By our own criterion the inhibitor stays where a lone molecule takes the layer's form within 100 s at 100 Pa, and then can't return to the gas within a second. A form that loses an H to a metal, or an acidic one to a bare metallic nitride's N or a metal's adsorbed O (whose hop to the metal is assumed), stays instead unless it's over 0.2 eV uphill in free energy, with that H adsorbed or gone as H₂ at 0.1 Pa, and always where we lack the H's energy. The layer is then taken to be complete, unless heat removes one of its molecules, or takes one over the top of a scission on a metal (other than a β hydrogen's), within a second, which may only thin it, and the precursor then has no rate. Nor has it where a form that wouldn't last crosses such a top, or loses one of two fragments other than H, sooner than it returns to the gas. Otherwise, where no form stays the surface is taken to be clean, though a few molecules may still break there, and where only another form does, whose layer wasn't calculated, the precursor has no rate. A layer is full by our own cut-off on what a further molecule gains, and a missing molecule's site is as it was before the inhibitor came. Further bonds, cross-links and reactions of a molecule's leftover ligands are left out, and only a few sorts of loss were searched. A form that has given off a by-product is assumed not to return, though on a hydroxylated oxide it might, by taking a neighbouring OH's proton.", "the_inhibitor's_fate": {"Ru(0001)": {"note": "These leave out a possible way of decomposing, which wasn't searched.", "r²SCAN+rVV10": ["stays", "stays", "stays"], "rev-vdW-DF2": ["stays", "stays", "stays"], "optB88-vdW": ["stays", "stays", "stays"]}, "SiOCH": {"note": "These leave out its decomposition, which has no calculated rate.", "r²SCAN+rVV10": ["stays", "stays", "stays"], "rev-vdW-DF2": ["stays", "stays", "stays"], "optB88-vdW": ["stays", "stays", "stays"], "HSE06-D3(BJ)": ["stays", "stays", "stays"], "ωB97M-V": ["stays", "stays", "stays"]}}, "log10_of_the_precursor's_uptake_on_Ru(0001)_over_that_on_SiOCH": {"without the inhibitor": {"r²SCAN+rVV10": [15.0, 12.3, 10.4], "rev-vdW-DF2": [14.3, 11.8, 10.4], "optB88-vdW": [11.5, 9.4, 8.1], "spread": [3.5, 2.9, 2.3]}}, "at_250_C": {"the inhibitor": "By r²SCAN+rVV10, on Ru(0001) the inhibitor stays, and on SiOCH it stays. On Ru(0001) the layer may decompose far sooner than calculated, by a scission that wasn't searched. On SiOCH the layer that we call full hides only 12% of the face, not counting any groups of the face's own. On SiOCH no rate is given for the layer's loss by heat. The film's own surface is like Ru(0001), so in this model further doses of the inhibitor would fare on the film as they do there.", "without the inhibitor": "By r²SCAN+rVV10, on Ru(0001) the precursor binds by 3.2 eV and stays, and is assumed to be taken up at every collision, which is an upper limit, as any barrier on its way in is left out. On SiOCH the precursor is taken up by reacting (O–H* + RuCpEt(CO)₂ → O–RuEt(CO)₂* + CpH), at about 10^-8 s⁻¹. Its calculated uptake is at least tenfold faster on Ru(0001) by all 3 methods."}}, "run_times": {"about": "Measured hours of all the calculations that this pair draws on, most of which other records share. A card is a GPU.", "programs": ["dft", "dft", "PET-MAD-S 1.6.0", "dft-python", "simple-dftd3 1.7"], "r²SCAN+rVV10": {"core_hours": 1899.51, "card_hours": 0.9}, "rev-vdW-DF2": {"core_hours": 294.23}, "optB88-vdW": {"core_hours": 279.77}, "HSE06-D3(BJ)": {"core_hours": 28.89, "card_hours": 0.15}, "ωB97M-V": {"core_hours": 101.33, "card_hours": 0.32}, "searches, and other runs": {"core_hours": 897.4, "card_hours": 0.35}}}